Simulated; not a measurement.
{"material": "amorphous Ta₁O₁.₈₂N₀.₄₅ on Ge", "family": "amorphous insulators on silicon, germanium and other cubic channels", "design": {"channel": "Ge", "host": "Ta", "guest": null, "share": 0.3, "nitrogen": 0.2}, "what": "one periodic stack of amorphous Ta₁O₁.₈₂N₀.₄₅ and Ge(001), with two interfaces", "formula": "Ta38Ge88N20O81", "method": "A stack is periodic, with two abrupt interfaces on Ge(001), and has no native oxide, interlayer, hydrogen or fixed charge. The insulator has just enough extra anions to take the electrons of the faces' cut bonds. The insulator was melted and quenched between the faces by the learned potential PET-MAD, with every mass set to 25 u, under restraints that keep the channel whole, its back bonds free of anions, the anions apart and the film unpolarised. Then r²SCAN relaxed it for up to about eight steps at one k-point, with the channel's inner planes held, and lined up the two sides by the potentials at their atoms. The insulator's edges are medians over 6 cells of the glass alone, which PET-MAD quenched and r²SCAN relaxed. They are from PBE0 with 1/ε∞ of exact exchange, in one snapshot of PET-MAD's zero-point and 300 K vibrations. The channel's edges are HSE06's at r²SCAN's lattice, with the valence edge raised as spin–orbit coupling raises r²SCAN's. The code is our DFT code, but for the channel's lattice and spin–orbit shift and the glass's ε∞, which are VASP's.", "check_against_measurements": {"summary": "This method failed its check, against internal photoemission from one group on 12 channels and photoemission from seven groups on silicon. Between channels, a change in the insulator's conduction edge over the channel's valence edge was 0.68 eV off (root mean square), where 0.5 was allowed and predicting no change gives 0.70. A change of insulator was 0.69 eV off for electrons, against 0.64, and 0.87 for holes, against 0.92. Without silica, both were about twice as far off as predicting no change. Against internal photoemission, the conduction edges of insulators other than silica lay 0.5 eV too low on silicon, on average, and 0.5 eV too high on germanium. Barriers for holes were 0.7 eV too high on average, and Al₂O₃'s and HfO₂'s on silicon 0.9 to 2.3 eV too high. Nine of the alloy channels weren't compared, SiGe among them. The channel's gap, which the barrier for electrons subtracts, is unchecked, as are the density, the permittivity and the bonds.", "properties": {}}, "caveats": ["The potential feels no long-range field, and it sets where the ions near the interface end up, and so the interface's dipole. Melting eight pairs again in r²SCAN moved their mean barriers by up to 0.7 eV, and the standard errors leave that out.", "A stack has a gap if r²SCAN gives it over 0.3 eV at its one k-point. The others are averaged in, and the mean is unsound if they are the majority.", "By our own rule, a cell is partly crystallised if its cations' strongest Bragg peak is over half a perfect crystal's. Glassy ones have 0.15 to 0.4 of it, and some lie between.", "The hybrid's gaps of these glasses can miss those of real films by about 2 eV either way. Silica's is 9.9 eV against a measured 8.9 (Afanas'ev and Stesmans, 2000)."], "this_stack": {"electron_barrier_ev": 1.859, "hole_barrier_ev": 1.7, "r2scan_gap_at_one_k_point_ev": 0.551}, "mean_of_all_stacks": {"electron_barrier_ev": 1.227, "hole_barrier_ev": 2.331, "percent_with_a_gap": 100.0}, "partly_crystallised": false, "strongest_bragg_peak_of_the_cations": 0.245, "mean_atom_of_the_channel_faces": {"bonds_to_insulator_anions": 1.938, "bonds_to_insulator_cations": 0.0, "bonds_along_the_face": 0.125, "share_with_under_four_bonds": 0.0}, "largest_force_left_ev_angstrom": 1.515, "quench_ps": 13.8, "structure_from_learned_potential": {"lattice_angstrom": [[11.361, 0.0, 0.0], [0.0, 11.361, 0.0], [0.0, 0.0, 31.911]], "sites_fractional": [["Ge", 0.025, 0.0228, 0.4358], ["Ge", 0.2355, 0.2259, 0.4438], ["Ge", 0.9825, 0.4704, 0.4451], ["Ge", 0.2649, 0.7642, 0.4564], ["Ge", 0.4961, 0.9634, 0.4535], ["Ge", 0.7887, 0.274, 0.4464], ["Ge", 0.5421, 0.5311, 0.443], ["Ge", 0.7007, 0.6981, 0.443], ["Ge", 0.128, 0.37, 0.3995], ["Ge", 0.3849, 0.1121, 0.4049], ["Ge", 0.1358, 0.8671, 0.4], ["Ge", 0.3762, 0.6269, 0.4029], ["Ge", 0.6347, 0.3737, 0.4015], ["Ge", 0.876, 0.1308, 0.3971], ["Ge", 0.6242, 0.8648, 0.4007], ["Ge", 0.8749, 0.6221, 0.4035], ["Ge", 0.002, 0.2524, 0.3542], ["Ge", 0.2564, 0.9986, 0.3568], ["Ge", 0.9992, 0.7488, 0.3579], ["Ge", 0.253, 0.5004, 0.3577], ["Ge", 0.5011, 0.2478, 0.3592], ["Ge", 0.7483, 0.997, 0.3574], ["Ge", 0.496, 0.7486, 0.3555], ["Ge", 0.754, 0.5, 0.356], ["Ge", 0.125, 0.125, 0.3115], ["Ge", 0.375, 0.375, 0.3115], ["Ge", 0.125, 0.625, 0.3115], ["Ge", 0.375, 0.875, 0.3115], ["Ge", 0.625, 0.125, 0.3115], ["Ge", 0.875, 0.375, 0.3115], ["Ge", 0.625, 0.625, 0.3115], ["Ge", 0.875, 0.875, 0.3115], ["Ge", 0.0, 0.0, 0.267], ["Ge", 0.25, 0.25, 0.267], ["Ge", 0.0, 0.5, 0.267], ["Ge", 0.25, 0.75, 0.267], ["Ge", 0.5, 0.0, 0.267], ["Ge", 0.75, 0.25, 0.267], ["Ge", 0.5, 0.5, 0.267], ["Ge", 0.75, 0.75, 0.267], ["Ge", 0.125, 0.375, 0.2225], ["Ge", 0.375, 0.125, 0.2225], ["Ge", 0.125, 0.875, 0.2225], ["Ge", 0.375, 0.625, 0.2225], ["Ge", 0.625, 0.375, 0.2225], ["Ge", 0.875, 0.125, 0.2225], ["Ge", 0.625, 0.875, 0.2225], ["Ge", 0.875, 0.625, 0.2225], ["Ge", 0.0, 0.25, 0.178], ["Ge", 0.25, 0.0, 0.178], ["Ge", 0.0, 0.75, 0.178], ["Ge", 0.25, 0.5, 0.178], ["Ge", 0.5, 0.25, 0.178], ["Ge", 0.75, 0.0, 0.178], ["Ge", 0.5, 0.75, 0.178], ["Ge", 0.75, 0.5, 0.178], ["Ge", 0.125, 0.125, 0.1335], ["Ge", 0.375, 0.375, 0.1335], ["Ge", 0.125, 0.625, 0.1335], ["Ge", 0.375, 0.875, 0.1335], ["Ge", 0.625, 0.125, 0.1335], ["Ge", 0.875, 0.375, 0.1335], ["Ge", 0.625, 0.625, 0.1335], ["Ge", 0.875, 0.875, 0.1335], ["Ge", 0.9986, 0.0037, 0.0851], ["Ge", 0.2437, 0.253, 0.0875], ["Ge", 0.9968, 0.5035, 0.0885], ["Ge", 0.2456, 0.7559, 0.0885], ["Ge", 0.4944, 0.0102, 0.088], ["Ge", 0.7472, 0.259, 0.0879], ["Ge", 0.4971, 0.5065, 0.0904], ["Ge", 0.7419, 0.7681, 0.0901], ["Ge", 0.1253, 0.385, 0.0425], ["Ge", 0.3658, 0.1297, 0.0411], ["Ge", 0.1361, 0.885, 0.0396], ["Ge", 0.3777, 0.6335, 0.0466], ["Ge", 0.6324, 0.404, 0.045], ["Ge", 0.8672, 0.1346, 0.0415], ["Ge", 0.6297, 0.9017, 0.0423], ["Ge", 0.8761, 0.6479, 0.0499], ["Ge", 0.0007, 0.2554, 0.9992], ["Ge", 0.3019, 0.9582, 0.9926], ["Ge", 0.0217, 0.7367, 0.0002], ["Ge", 0.2386, 0.5309, 0.9995], ["Ge", 0.493, 0.282, 0.0075], ["Ge", 0.7097, 0.0661, 0.9921], ["Ge", 0.5085, 0.7604, 0.0059], ["Ge", 0.7304, 0.5687, 0.0022], ["N", 0.4101, 0.8473, 0.9719], ["O", 0.2805, 0.513, 0.6494], ["Ta", 0.2136, 0.6506, 0.6239], ["Ta", 0.1762, 0.7837, 0.7291], ["O", 0.5051, 0.5932, 0.7248], ["Ta", 0.8263, 0.4334, 0.8056], ["Ta", 0.6515, 0.825, 0.5411], ["O", 0.853, 0.0668, 0.6756], ["O", 0.5012, 0.742, 0.8896], ["O", 0.7406, 0.1726, 0.4865], ["Ta", 0.107, 0.1819, 0.5846], ["Ta", 0.8161, 0.4519, 0.6873], ["O", 0.2931, 0.4818, 0.9503], ["Ta", 0.041, 0.8971, 0.5244], ["N", 0.1205, 0.3101, 0.6325], ["Ta", 0.4318, 0.3402, 0.5205], ["Ta", 0.6113, 0.2447, 0.9259], ["O", 0.8283, 0.3038, 0.6596], ["O", 0.1231, 0.8475, 0.7844], ["O", 0.7305, 0.9737, 0.8385], ["O", 0.9112, 0.5781, 0.7982], ["O", 0.5257, 0.7012, 0.5312], ["O", 0.3116, 0.9066, 0.8578], ["N", 0.0888, 0.6536, 0.7503], ["O", 0.8509, 0.2592, 0.7931], ["O", 0.1257, 0.1205, 0.4617], ["Ta", 0.3384, 0.3716, 0.9093], ["O", 0.3852, 0.4539, 0.5651], ["O", 0.1707, 0.3542, 0.7174], ["O", 0.3337, 0.7866, 0.7482], ["Ta", 0.7337, 0.8638, 0.7922], ["Ta", 0.3875, 0.6208, 0.5407], ["O", 0.142, 0.0739, 0.8725], ["O", 0.6016, 0.2069, 0.6627], ["O", 0.5355, 0.2128, 0.536], ["O", 0.0126, 0.2929, 0.5551], ["O", 0.9876, 0.7744, 0.9454], ["Ta", 0.6671, 0.9953, 0.8922], ["Ta", 0.7429, 0.1592, 0.6425], ["O", 0.6203, 0.6692, 0.9815], ["O", 0.0833, 0.0343, 0.5543], ["O", 0.8391, 0.5917, 0.6522], ["O", 0.1672, 0.8322, 0.4974], ["O", 0.5932, 0.1494, 0.7865], ["O", 0.6852, 0.7435, 0.8301], ["N", 0.9152, 0.3986, 0.8637], ["Ta", 0.4488, 0.0495, 0.779], ["O", 0.0601, 0.526, 0.4906], ["O", 0.8036, 0.0087, 0.7612], ["N", 0.6835, 0.4693, 0.8292], ["N", 0.594, 0.1762, 0.9847], ["O", 0.9653, 0.7844, 0.5539], ["Ta", 0.1076, 0.4746, 0.7516], ["O", 0.0077, 0.1646, 0.7242], ["N", 0.5084, 0.4609, 0.492], ["O", 0.2682, 0.1539, 0.69], ["O", 0.9504, 0.951, 0.4792], ["Ta", 0.0165, 0.7144, 0.8076], ["Ta", 0.6078, 0.6092, 0.8562], ["O", 0.922, 0.7124, 0.8716], ["N", 0.1606, 0.5046, 0.5759], ["O", 0.4558, 0.073, 0.7228], ["O", 0.2556, 0.9915, 0.9407], ["O", 0.4857, 0.3532, 0.9561], ["O", 0.2824, 0.0148, 0.7858], ["N", 0.7347, 0.0929, 0.9352], ["Ta", 0.5759, 0.4428, 0.7263], ["O", 0.4719, 0.3171, 0.7143], ["N", 0.8854, 0.3728, 0.472], ["O", 0.506, 0.9799, 0.9009], ["O", 0.5388, 0.8605, 0.5891], ["O", 0.4622, 0.5261, 0.8694], ["Ta", 0.5288, 0.9204, 0.6421], ["Ta", 0.8176, 0.7131, 0.917], ["O", 0.4019, 0.1725, 0.8225], ["O", 0.7449, 0.9633, 0.5522], ["N", 0.7421, 0.4352, 0.744], ["Ta", 0.3872, 0.5101, 0.8118], ["O", 0.1369, 0.6406, 0.9824], ["O", 0.7236, 0.3583, 0.9273], ["O", 0.4785, 0.6527, 0.8015], ["O", 0.068, 0.9038, 0.707], ["N", 0.1642, 0.314, 0.9013], ["N", 0.3126, 0.2912, 0.4857], ["Ta", 0.3905, 0.8443, 0.9069], ["O", 0.9124, 0.8512, 0.6321], ["O", 0.8898, 0.8129, 0.792], ["O", 0.2972, 0.6443, 0.4929], ["O", 0.5, 0.8177, 0.6886], ["O", 0.7425, 0.734, 0.5807], ["N", 0.8486, 0.5868, 0.963], ["O", 0.2539, 0.2367, 0.5707], ["Ta", 0.0296, 0.4616, 0.5445], ["O", 0.7273, 0.8524, 0.918], ["O", 0.2679, 0.5155, 0.7703], ["Ta", 0.1756, 0.9612, 0.8287], ["O", 0.0692, 0.4003, 0.8008], ["O", 0.3871, 0.8565, 0.464], ["Ta", 0.0941, 0.6963, 0.9014], ["O", 0.6685, 0.7771, 0.746], ["Ta", 0.2593, 0.3893, 0.6098], ["O", 0.4316, 0.0498, 0.639], ["O", 0.6409, 0.1712, 0.8698], ["Ta", 0.5382, 0.2612, 0.8253], ["N", 0.0754, 0.0855, 0.6376], ["Ta", 0.1243, 0.2211, 0.6844], ["Ta", 0.0858, 0.4354, 0.8651], ["O", 0.1187, 0.609, 0.8436], ["Ta", 0.8709, 0.4496, 0.9213], ["O", 0.0532, 0.6769, 0.6209], ["Ta", 0.8878, 0.6897, 0.6059], ["O", 0.251, 0.7333, 0.9114], ["O", 0.0849, 0.1515, 0.9695], ["N", 0.4923, 0.3972, 0.7902], ["N", 0.0416, 0.534, 0.9127], ["O", 0.736, 0.1688, 0.5851], ["Ta", 0.501, 0.7504, 0.7453], ["O", 0.4878, 0.3083, 0.8832], ["O", 0.9667, 0.4603, 0.7151], ["O", 0.644, 0.4584, 0.6729], ["N", 0.3144, 0.7112, 0.5824], ["O", 0.5273, 0.9038, 0.7852], ["O", 0.2272, 0.7464, 0.6732], ["O", 0.9121, 0.5497, 0.5695], ["Ta", 0.6621, 0.1015, 0.5301], ["Ta", 0.9172, 0.1216, 0.7721], ["O", 0.3378, 0.209, 0.9321], ["O", 0.0287, 0.0555, 0.8055], ["O", 0.2765, 0.4325, 0.8529], ["Ta", 0.184, 0.1525, 0.9215], ["N", 0.5717, 0.9747, 0.5035], ["O", 0.3875, 0.3009, 0.6347], ["O", 0.729, 0.7629, 0.4927], ["N", 0.7271, 0.5851, 0.8978], ["O", 0.6697, 0.9947, 0.6453], ["Ta", 0.4336, 0.1938, 0.6759], ["O", 0.0895, 0.8264, 0.8566], ["O", 0.9344, 0.342, 0.9601], ["Ta", 0.9793, 0.97, 0.6633]]}, "structure_after_r2scan": {"lattice_angstrom": [[11.361, 0.0, 0.0], [0.0, 11.361, 0.0], [0.0, 0.0, 31.911]], "sites_fractional": [["Ge", 0.017, 0.0194, 0.4341], ["Ge", 0.2274, 0.2176, 0.4433], ["Ge", 0.9777, 0.4768, 0.4455], ["Ge", 0.2346, 0.7909, 0.4637], ["Ge", 0.4826, 0.9698, 0.4528], ["Ge", 0.7938, 0.2735, 0.4498], ["Ge", 0.5406, 0.5353, 0.4445], ["Ge", 0.6938, 0.7011, 0.4426], ["Ge", 0.123, 0.37, 0.4025], ["Ge", 0.3791, 0.1145, 0.4043], ["Ge", 0.1308, 0.8636, 0.3987], ["Ge", 0.3873, 0.6127, 0.3975], ["Ge", 0.6315, 0.372, 0.4036], ["Ge", 0.8725, 0.1337, 0.3964], ["Ge", 0.616, 0.8681, 0.4023], ["Ge", 0.8671, 0.6213, 0.4043], ["Ge", 0.0021, 0.2539, 0.3542], ["Ge", 0.256, 0.997, 0.3567], ["Ge", 0.9936, 0.7433, 0.3576], ["Ge", 0.2461, 0.4968, 0.3575], ["Ge", 0.4999, 0.2477, 0.3589], ["Ge", 0.7448, 0.996, 0.3574], ["Ge", 0.4962, 0.751, 0.3548], ["Ge", 0.7501, 0.4972, 0.3564], ["Ge", 0.125, 0.125, 0.3115], ["Ge", 0.375, 0.375, 0.3115], ["Ge", 0.125, 0.625, 0.3115], ["Ge", 0.375, 0.875, 0.3115], ["Ge", 0.625, 0.125, 0.3115], ["Ge", 0.875, 0.375, 0.3115], ["Ge", 0.625, 0.625, 0.3115], ["Ge", 0.875, 0.875, 0.3115], ["Ge", 0.0, 0.0, 0.267], ["Ge", 0.25, 0.25, 0.267], ["Ge", 0.0, 0.5, 0.267], ["Ge", 0.25, 0.75, 0.267], ["Ge", 0.5, 0.0, 0.267], ["Ge", 0.75, 0.25, 0.267], ["Ge", 0.5, 0.5, 0.267], ["Ge", 0.75, 0.75, 0.267], ["Ge", 0.125, 0.375, 0.2225], ["Ge", 0.375, 0.125, 0.2225], ["Ge", 0.125, 0.875, 0.2225], ["Ge", 0.375, 0.625, 0.2225], ["Ge", 0.625, 0.375, 0.2225], ["Ge", 0.875, 0.125, 0.2225], ["Ge", 0.625, 0.875, 0.2225], ["Ge", 0.875, 0.625, 0.2225], ["Ge", 0.0, 0.25, 0.178], ["Ge", 0.25, 0.0, 0.178], ["Ge", 0.0, 0.75, 0.178], ["Ge", 0.25, 0.5, 0.178], ["Ge", 0.5, 0.25, 0.178], ["Ge", 0.75, 0.0, 0.178], ["Ge", 0.5, 0.75, 0.178], ["Ge", 0.75, 0.5, 0.178], ["Ge", 0.125, 0.125, 0.1335], ["Ge", 0.375, 0.375, 0.1335], ["Ge", 0.125, 0.625, 0.1335], ["Ge", 0.375, 0.875, 0.1335], ["Ge", 0.625, 0.125, 0.1335], ["Ge", 0.875, 0.375, 0.1335], ["Ge", 0.625, 0.625, 0.1335], ["Ge", 0.875, 0.875, 0.1335], ["Ge", 0.9985, 0.9988, 0.0864], ["Ge", 0.2466, 0.2485, 0.089], ["Ge", 0.9983, 0.5003, 0.0883], ["Ge", 0.2479, 0.7498, 0.0884], ["Ge", 0.4982, 0.0063, 0.0879], ["Ge", 0.7497, 0.2546, 0.0875], ["Ge", 0.4988, 0.5022, 0.091], ["Ge", 0.7482, 0.7613, 0.0892], ["Ge", 0.1284, 0.3752, 0.0437], ["Ge", 0.3646, 0.1242, 0.0421], ["Ge", 0.1295, 0.8744, 0.0407], ["Ge", 0.3768, 0.6224, 0.046], ["Ge", 0.6264, 0.3927, 0.0449], ["Ge", 0.8657, 0.1217, 0.0416], ["Ge", 0.6312, 0.8921, 0.0425], ["Ge", 0.8708, 0.6331, 0.0468], ["Ge", 0.0131, 0.233, 0.0038], ["Ge", 0.2948, 0.9523, 0.9974], ["Ge", 0.0207, 0.7231, 0.0009], ["Ge", 0.2408, 0.5138, 0.9988], ["Ge", 0.493, 0.2667, 0.0072], ["Ge", 0.7077, 0.052, 0.9916], ["Ge", 0.5054, 0.7529, 0.0078], ["Ge", 0.7203, 0.5512, 0.0007], ["N", 0.3987, 0.8401, 0.9771], ["O", 0.2483, 0.4817, 0.6426], ["Ta", 0.1799, 0.6194, 0.6168], ["Ta", 0.1484, 0.7547, 0.7265], ["O", 0.4838, 0.5857, 0.7274], ["Ta", 0.8137, 0.3932, 0.8028], ["Ta", 0.6305, 0.8213, 0.5407], ["O", 0.8117, 0.0547, 0.6807], ["O", 0.4658, 0.7259, 0.9014], ["O", 0.7466, 0.1668, 0.4879], ["Ta", 0.0433, 0.1752, 0.583], ["Ta", 0.791, 0.4417, 0.6872], ["O", 0.2899, 0.4637, 0.9484], ["Ta", 0.9947, 0.8909, 0.5232], ["N", 0.0875, 0.2876, 0.6311], ["Ta", 0.4259, 0.3369, 0.5185], ["Ta", 0.6079, 0.2269, 0.9249], ["O", 0.8041, 0.291, 0.6611], ["O", 0.1042, 0.8192, 0.7848], ["O", 0.7209, 0.9548, 0.8384], ["O", 0.8853, 0.5528, 0.8025], ["O", 0.4992, 0.7056, 0.5258], ["O", 0.2862, 0.8864, 0.8609], ["N", 0.0612, 0.6275, 0.7518], ["O", 0.8516, 0.2315, 0.7846], ["O", 0.1157, 0.1141, 0.4618], ["Ta", 0.3372, 0.3585, 0.9052], ["O", 0.3474, 0.4367, 0.5588], ["O", 0.1375, 0.3187, 0.7166], ["O", 0.3081, 0.7719, 0.7438], ["Ta", 0.7108, 0.8447, 0.7916], ["Ta", 0.372, 0.608, 0.5316], ["O", 0.1296, 0.0525, 0.874], ["O", 0.5738, 0.1958, 0.6614], ["O", 0.5381, 0.2188, 0.5346], ["O", 0.9454, 0.2888, 0.5582], ["O", 0.9784, 0.7515, 0.9474], ["Ta", 0.655, 0.9703, 0.8922], ["Ta", 0.7187, 0.1487, 0.6434], ["O", 0.6138, 0.6587, 0.9813], ["O", 0.0117, 0.03, 0.5526], ["O", 0.8216, 0.5824, 0.6518], ["O", 0.1434, 0.8412, 0.5059], ["O", 0.5857, 0.1293, 0.7857], ["O", 0.6361, 0.7416, 0.8299], ["N", 0.9134, 0.3647, 0.8646], ["Ta", 0.4261, 0.0504, 0.78], ["O", 0.0403, 0.5375, 0.4922], ["O", 0.7826, 0.9796, 0.7587], ["N", 0.6789, 0.3722, 0.8291], ["N", 0.5921, 0.1605, 0.9846], ["O", 0.9163, 0.7776, 0.551], ["Ta", 0.087, 0.451, 0.7489], ["O", 0.9976, 0.1014, 0.7211], ["N", 0.4837, 0.4785, 0.4936], ["O", 0.2414, 0.1297, 0.6808], ["O", 0.9295, 0.9363, 0.4717], ["Ta", 0.9912, 0.6846, 0.8085], ["Ta", 0.5348, 0.6336, 0.8608], ["O", 0.8989, 0.6745, 0.8737], ["N", 0.1127, 0.481, 0.575], ["O", 0.4196, 0.0913, 0.725], ["O", 0.2536, 0.9763, 0.9429], ["O", 0.4813, 0.3334, 0.9553], ["O", 0.2616, 0.9983, 0.7896], ["N", 0.7258, 0.0695, 0.9345], ["Ta", 0.5486, 0.4348, 0.7264], ["O", 0.4332, 0.325, 0.7053], ["N", 0.8876, 0.3755, 0.4765], ["O", 0.4917, 0.954, 0.9004], ["O", 0.506, 0.8597, 0.5832], ["O", 0.424, 0.5042, 0.8691], ["Ta", 0.5069, 0.9075, 0.6382], ["Ta", 0.7745, 0.6719, 0.9116], ["O", 0.3949, 0.17, 0.8201], ["O", 0.7313, 0.9542, 0.5513], ["N", 0.7179, 0.4246, 0.7445], ["Ta", 0.3634, 0.4842, 0.807], ["O", 0.13, 0.6178, 0.9867], ["O", 0.7252, 0.3341, 0.926], ["O", 0.4415, 0.6396, 0.8048], ["O", 0.0439, 0.8724, 0.7045], ["N", 0.1582, 0.2997, 0.9015], ["N", 0.3132, 0.2736, 0.4853], ["Ta", 0.3555, 0.8485, 0.9131], ["O", 0.8734, 0.8387, 0.6362], ["O", 0.8629, 0.7854, 0.795], ["O", 0.2795, 0.6517, 0.4847], ["O", 0.4814, 0.809, 0.6869], ["O", 0.7058, 0.7277, 0.5831], ["N", 0.8142, 0.5497, 0.9541], ["O", 0.1868, 0.221, 0.5624], ["Ta", 0.9788, 0.4517, 0.5402], ["O", 0.7096, 0.8268, 0.9174], ["O", 0.2508, 0.4899, 0.7636], ["Ta", 0.1507, 0.9373, 0.8283], ["O", 0.0514, 0.3816, 0.7988], ["O", 0.3647, 0.8708, 0.4631], ["Ta", 0.0729, 0.6787, 0.9027], ["O", 0.6478, 0.7581, 0.7453], ["Ta", 0.2221, 0.3618, 0.6024], ["O", 0.4113, 0.0344, 0.6401], ["O", 0.6256, 0.1421, 0.8704], ["Ta", 0.5535, 0.2499, 0.8246], ["N", 0.024, 0.0673, 0.6356], ["Ta", 0.0967, 0.1922, 0.6809], ["Ta", 0.0772, 0.4156, 0.8631], ["O", 0.104, 0.588, 0.844], ["Ta", 0.8836, 0.4114, 0.9232], ["O", 0.0272, 0.6809, 0.6114], ["Ta", 0.8581, 0.685, 0.6057], ["O", 0.2254, 0.7266, 0.9163], ["O", 0.1026, 0.1357, 0.9737], ["N", 0.4816, 0.3851, 0.7866], ["N", 0.0357, 0.508, 0.9137], ["O", 0.7247, 0.1574, 0.5857], ["Ta", 0.4766, 0.7495, 0.7426], ["O", 0.4894, 0.2966, 0.8819], ["O", 0.9422, 0.4424, 0.7153], ["O", 0.6237, 0.4511, 0.673], ["N", 0.2931, 0.675, 0.5786], ["O", 0.5014, 0.8946, 0.7802], ["O", 0.1892, 0.6949, 0.6728], ["O", 0.8715, 0.5463, 0.5664], ["Ta", 0.6571, 0.0985, 0.5295], ["Ta", 0.9029, 0.0839, 0.7695], ["O", 0.337, 0.1909, 0.9252], ["O", 0.0044, 0.0251, 0.8082], ["O", 0.2605, 0.3972, 0.8464], ["Ta", 0.1803, 0.1408, 0.92], ["N", 0.56, 0.9787, 0.5024], ["O", 0.3561, 0.2719, 0.6238], ["O", 0.7135, 0.7576, 0.4938], ["N", 0.6708, 0.5723, 0.8854], ["O", 0.6455, 0.9835, 0.6405], ["Ta", 0.4051, 0.1898, 0.6722], ["O", 0.0627, 0.8017, 0.8578], ["O", 0.9388, 0.3095, 0.9637], ["Ta", 0.9413, 0.9571, 0.6681]]}, "definitions": "The barrier for holes is the channel's valence edge less the insulator's, and that for electrons is the insulator's conduction edge less the channel's. By our own rule, the glass's valence edge passes over one filled level for every 20 anions, which in oxides usually puts it 0.2 to 0.7 eV under the highest, and with nitrogen can put it further. Its conduction edge passes over up to as many empty levels that are spread over fewer than ten atoms.", "run_times": ["r²SCAN and HSE06 on the channel's crystal in our DFT code (8 atoms): 44 s on 16 vCPUs (Intel Xeon).", "melt, quench and vibrations of the glass with PET-MAD, 6 runs (98 atoms): 875 to 1,927 s each on 4 vCPUs (AMD EPYC, Intel Xeon).", "r²SCAN relaxation of the glass in our DFT code, 6 runs (98 atoms): 231 to 606 s each on 16 vCPUs (AMD EPYC, Intel Xeon).", "levels of the glass in our DFT code, once with HSE06 and twice with dielectric-dependent PBE0, 6 runs (98 atoms): 158 to 317 s each on 16 vCPUs (AMD EPYC).", "melt and quench of the insulator on the channel with PET-MAD, 10 runs (227 atoms): 676 to 1,811 s each on 16 vCPUs (AMD EPYC, Intel Xeon).", "r²SCAN relaxation of the stack in our DFT code, 10 runs (227 atoms): 217 to 669 s each on 16 vCPUs (AMD EPYC, Intel Xeon)."]}